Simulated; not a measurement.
{"formula": "Cu2U3S7", "space_group": "P6_3", "property": "magnetic ordering temperature, exchange couplings and magnons", "method": {"name": "r²SCAN fit to collinear orders' energies, with a classical Monte Carlo", "program": "The DFT code and UppASD 6.0.2", "known_error": "Our tests had too few crystals with such spins to give its error."}, "notes": ["The couplings are from the energies of collinear orders, with the relaxed crystal held. 22 runs were made, in cells of up to 48 atoms. The k-meshes have 24 to 45 points.", "The Curie–Weiss temperature is much rougher than an ordering temperature, and can have the wrong sign where couplings compete.", "With the same couplings, quantum spins S would have mean-field and Curie–Weiss temperatures (S + 1)/S times as large as these classical ones.", "The remaining notes are on the crystal's structure and ground state.", "A partly filled 5f shell has several states in r²SCAN, and a calculation can end in one that is up to 0.1 eV per atom above the lowest, with another gap and another ranking of the magnetic orders.", "The ground state's moments on uranium are the spins alone, without the orbital moments that spin–orbit coupling brings. The real moments on uranium, and their order, may be quite different, or they may vanish.", "r²SCAN puts the filled 5f levels of uranium too high and the empty ones too low, so the real gap may be much wider than r²SCAN's.", "r²SCAN can choose the wrong magnetic order, or give one to a crystal that really has none."], "structure": {"cell": {"a": 9.772, "c": 5.745}, "sites": [["Cu", "2a", 0, 0, 0], ["Cu", "2b", "1/3", "2/3", 0.1509], ["U", "6c", 0.1506, 0.3803, 0.5374], ["S", "2b", "1/3", "2/3", 0.7573], ["S", "6c", 0.0852, 0.5695, 0.2888], ["S", "6c", 0.1067, 0.258, 0.0164]], "relaxed_in": "r²SCAN", "starting_structure": "a calculated one from the Materials Project"}, "values": {"curie_temperature_K": null}, "ground_state": {"method": "r²SCAN", "program": "dft", "energy_above_hull_meV_per_atom": 0, "magnetic_order": "ferromagnetic"}, "notes_on_the_results": {"notes": ["Because of the f moments of U, none of the figures below is given as a value.", "They are fitted to E = −Σ J e·e over pairs of unit vectors, so a positive J favours parallel spins. There are 15 couplings, out to 8.0 Å, which take in those of longer bonds. Of the couplings, 5 are too small to tell from none, and taken as none. The fit has no separate term for 2 bonds within that reach, the shortest at 7.15 Å, so their couplings are either missing or taken in by others. The fit misses the energies by 0.08 meV per spin, where those energies span 24 meV per spin. The spins are U 2.0 μB, by the orders' net moments. Spin–orbit coupling is left out, and the functional describes the f moments of U badly, so what follows may be far from the truth.", "The chief couplings in meV, each with the first atom's number of such neighbours: U–U +10.8 (2 at 4.25 Å), +3.0 (2 at 4.33 Å), +1.6 (2 at 4.33 Å), +1.5 (2 at 5.41 Å), −0.07 (2 at 5.61 Å), +0.7 (2 at 5.75 Å), +0.50 (2 at 7.09 Å), +0.42 (2 at 7.48 Å), +0.18 (2 at 7.48 Å), +0.26 (2 at 8.03 Å).", "All of one atom's couplings add up to: U +38.0 meV.", "In the model this order is stable against every small turn, so no spiral, canting or other order lies lower.", "In a classical Monte Carlo (UppASD) it orders at 97 K, against 147 K in mean field. The Curie–Weiss temperature is +147 K for these classical spins.", "Magnons, by UppASD's linear spin-wave theory without anisotropy: their band is 55 meV wide, and the stiffness D of ħω = Dq² is 111 meV Å², the geometric mean of three principal values that run from 93 to 120. That is an exchange stiffness A of 1.1 pJ/m."]}, "run_times": {"this_property": ["r²SCAN single point, 21 runs (spin-polarised): from 31 s (24 atoms, 45 k-points) to 2.5 min (48 atoms, 3×3×3 k-mesh) on 16 vCPUs (AMD EPYC), summing to 31 min.", "r²SCAN single point (24 atoms, 45 k-points, spin-polarised): 64 s on 4 vCPUs (AMD EPYC).", "UppASD, classical Heisenberg Monte Carlo temperature scan with the model's ground state and spin waves (6 spins and 60 couplings per cell, supercells of some thousands of spins): 18 s on 16 vCPUs (Intel Xeon).", "Together these used 8.5 vCPU-hours."]}}